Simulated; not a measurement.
{"film": "amorphous InGaZnO₄ of low density (5.24 g/cm³)", "defect": "one added F", "series": "Added F atoms in amorphous InGaZnO₄ of low density (5.24 g/cm³), from site to site", "method": "Plane-wave PAW DFT in our DFT code, at the one k-point (¼, ¼, ¼) and at the film's own fixed lattice. r²SCAN found the structures, with the middle of a smooth cutoff at 330 eV in the searches and then at 540 eV. HSE06, DD-PBE0 and HISS are single points at those structures, at 510 eV. DD-PBE0 has 1/ε∞ = 0.307 of exact exchange, by the film's calculated ε∞, and HISS is a double range-separated hybrid. An even number of electrons was relaxed without spin, and then tested for a lower magnetic state in r²SCAN, but not in the hybrids. \"HSE06, relaxed\" is no single point, but has each structure converged again in HSE06. At each charge DFT relaxed starting structures about the site. Where a first round of those gave a form of the wanted sort, with an even number of electrons, a learned potential proposed more. The lowest form of that sort was taken, which needn't be the lowest in the cell. Where hops were searched, it then settled, step by step, into any lower minimum that it reaches with its charge kept, either over less than 0.2 eV or, if that minimum is no hop away, by a way no higher than its lowest hop. The film wasn't annealed about it. Only the ion F⁻ was searched, between the film's atoms or in the place of an O that it pushes out. The first starts lay within about 3.5 Å of the chosen O, and were followed wherever they relaxed to. A formation energy has the Fermi level at the same method's conduction edge, counts F from ½F₂ at rest, and has Kumagai and Oba's correction for a charge's images. The edges are from a 2×2×2 mesh through Γ. Electrons that spread over more than a quarter of the atoms are the band's, and give no value. Atoms' charges and spins, lengths and harmonic wavenumbers are r²SCAN's, the last with all but the defect's own atoms held. A free energy adds the ideal gases, those atoms' modes and an O₂'s spin states, less the chosen O's three modes for each O of the film that those atoms include or replace, and no other change in the film's vibrations or edges. To see whether the glass itself had relaxed, each of r²SCAN's forms was undone and relaxed, which can miss a gain. A form one hop away wasn't, and may include one. It's the end of a hop that was recorded, and others may end lower. In, Ga and Zn count as bonded to O, F or N within 2.65, 2.35 and 2.5 Å, and to Cl within 0.35 more. Two anions are bonded within 2.1 Å, or 2.3 with Cl. A metal's count of O leaves out an added O₂. Its bond to O is broken or made if it passes that length by 0.15 Å on both sides. Coordinates are in Å from the middle of the defect's anions, or from the O that has most of a lone hole, as are a form's distances to the chosen site and to other forms. The film's change leaves out any atom that is added or taken out, with its bonds.", "film's_making": "The film is modelled by 8 cubic, periodic and stoichiometric cells of 168 atoms, with no surface and no hydrogen of their own. A learned potential cooled each from a melt, at 10 K/ps from 1,900 to 700 K, in a swollen box that it then released, which left it less dense, with wider voids. r²SCAN relaxed the cells to zero pressure, though a cube keeps a shear stress of about 1 GPa, and aged them: it put a vacancy (neutral, and +2) or a proton at each O, or a hydride beside each metal atom, relaxed, undid that and relaxed again, and kept any form that was over 0.04 eV lower with no O–O or metal–metal bond. A wider search can still find lower ones. A sputtered or ALD film isn't made so, and its structure may differ.", "known_errors": "At 30 sites of ten such defects in three compositions, r²SCAN's search was repeated with up to twice the starts and other random shakes. Of their 55 forms, 51 kept their energy within 0.05 eV. The other four differed by 0.3 to 0.5 eV (20 to 35% of r²SCAN's mean gap), two each way, so a search can miss a lower form. In cells four times as large, relaxed again in r²SCAN at the lower cutoff and with no new search, 55 formation energies moved by 0.13 eV, and 39 levels by 0.12 (root mean squares; both about 9% of that gap). Those of charged added O, of two holes and of two trapped electrons moved by up to 0.5. At the same structures, 16 r²SCAN levels differed in VASP by 0.04 eV, and 47 formation energies by 0.08 (root mean squares; 3 and 6% of that gap).", "lab_check": "No energy or level of this defect in an amorphous film was compared with a measurement, so those and their trends with composition are unchecked. In crystals, the enthalpies of making ZnF₂ and GaF₃ from their metals' oxides and F₂, with O₂ given off, were compared with measured ones, at 298 K and with r²SCAN's harmonic modes. HSE06's were 2.5% off (0.05 eV for each F; a root mean square), within our bar of 0.2 eV, r²SCAN's and DD-PBE0's 3%, and HISS's 6%. HSE06's gap of amorphous InGaZnO₄ is 21% under measured ones, and DD-PBE0's and HISS's are 8 to 9% over.", "cell": {"atoms": "In24 Ga24 Zn24 O96", "side_Å": 13.43, "film's_density_g/cm³": 5.24}, "site": "cell 1, site 167, an O that was chosen at random, apart from its cell's others", "cell's_gap_eV": {"r²SCAN": 1.5, "HSE06": 2.66, "DD-PBE0": 3.92, "HISS": 3.55, "HSE06, relaxed": 2.73}, "calculated_static_permittivity_in_the_correction": 10.0, "charges": [{"charge": "−1", "starting_structures": "45", "it_is": "a fluoride ion", "its_anions": [{"atom": "F", "its_metals_(and_how_many_O_each_has)": "Zn at 1.96 Å (3 O), Zn at 1.98 Å (3 O)", "Bader_charge_e": -0.8}], "from_the_chosen_site_Å": 2.97, "film's_change": {"furthest_move": "Zn by 0.68 Å", "move_over_0.5_Å": "1 Zn", "bonds_broken": "1 Zn–O"}, "atoms_within_3.5_Å_xyz": "F 0.00 0.00 0.00; Zn -0.97 -1.45 0.89; Zn 0.42 0.95 -1.68; O -1.17 -0.21 2.47; O 0.66 2.50 1.12; O -1.14 2.14 -1.71; O -2.77 -1.07 0.14; O 1.58 -0.26 -2.56; Zn -0.93 3.00 -0.04; In -0.12 1.55 2.76; O 0.01 -3.09 0.73; Zn 2.50 2.10 0.31; Ga -3.22 0.66 0.77; O -2.27 2.21 1.22; O 1.97 2.33 -1.51; O -1.09 -0.43 -3.20", "its_own_atoms'_wavenumbers_cm⁻¹": [448, 194, 130], "formation_energy_eV": {"r²SCAN": -3.45, "HSE06": -3.55, "DD-PBE0": -4.14, "HISS": -4.19, "HSE06, relaxed": -3.57}, "of_which_the_images'_correction_in_r²SCAN_eV": 0.14, "to_add_for_a_free_energy_eV": {"against": "1 bar of F₂", "100 °C": 0.31, "250 °C": 0.42}}], "note_on_the_runs": "A run of rough relaxations has up to four, with the time of all and the steps of the longest.", "run_times": ["rough r²SCAN relaxations of a search, in our DFT code, 13 runs (168 to 169 atoms): 106 to 1,734 s each on 4 vCPUs (AMD EPYC, Intel Xeon).", "relaxations with a learned potential, and not DFT (169 atoms): 8 s on one shared H100.", "r²SCAN relaxation and single point, in our DFT code (169 atoms): 869 s on 8 vCPUs (Intel Xeon).", "single points in HSE06, DD-PBE0, HISS, with the search for lower states, in our DFT code (169 atoms): 45 s on one H100.", "HSE06 relaxation and single point, in our DFT code, 2 runs (168 to 169 atoms): 22 to 26 s each on one H100.", "r²SCAN force constants by finite differences, in our DFT code, 2 runs (168 to 169 atoms): 235 to 298 s each on 8 vCPUs (AMD EPYC).", "the molecule F₂ in each method, with its modes, in our DFT code (2 atoms): 117 s on 8 vCPUs (AMD EPYC).", "rough r²SCAN relaxations of a search, in our DFT code (168 atoms): 51 s on 8 vCPUs (AMD EPYC).", "r²SCAN relaxation and single point, in our DFT code (168 atoms): 16 s on one H200.", "single points in HSE06, DD-PBE0, HISS, with the search for lower states, in our DFT code (168 atoms): 54 s on one H200.", "single points in r²SCAN, HSE06, DD-PBE0, HISS, with the search for lower states, in our DFT code (168 atoms): 133 s on one H200.", "single points in HSE06, with the search for lower states, in our DFT code (168 atoms): 43 s on one H200."]}